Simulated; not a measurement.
{"formula": "Rb2Ge2O3", "space_group": "I2_13", "property": "spin–orbit splittings at the band edges", "method": {"name": "r²SCAN with spin–orbit coupling", "program": "dft", "known_error": "In our tests on 11 semiconductors with no atom heavier than tellurium, r²SCAN's split-off energies were typically 5% under the measured ones (in Carrier and Wei, arXiv:cond-mat/0403409), while its gaps are usually too narrow, and its spin splittings have had only one test against measurement (Sakano et al., arXiv:1205.3005)."}, "notes": ["The bands, and so the gap, were made self-consistent with spin–orbit coupling, with no atom moved.", "Coordinates of k are in the reciprocal axes of the conventional cell.", "The remaining notes are on the crystal's structure and ground state.", "The gap in r²SCAN is typically 20 to 30% too narrow, by our tests."], "caution": "The crystal's structure or ground state is in some doubt; see the notes after the results.", "structure": {"cell": {"a": 8.284}, "sites": [["Rb", "8a", -0.0109, -0.0109, -0.0109], ["Ge", "8a", 0.224, 0.224, 0.224], ["O", "12b", 0.2386, 0, 0.25]], "relaxed_in": "r²SCAN", "starting_structure": "a guess, made by putting other elements into a known structure and scaling its cell"}, "values": {"r²SCAN_gap_without_the_coupling_eV": 2.05, "r²SCAN_gap_with_the_coupling_eV": 2.02, "valence_top_at": "H", "conduction_bottom_at": "near k = (0.92, 0, 0)", "valence_spin_splitting_meV": 0, "valence_spin_splitting_coefficient_α_eV_Å": "under 0.05", "conduction_spin_splitting_meV": 59, "conduction_spin_splitting_coefficient_α_eV_Å": 0.5}, "ground_state": {"method": "r²SCAN", "program": "dft", "energy_above_hull_meV_per_atom": 54, "magnetic_order": "none"}, "notes_on_the_results": {"notes": ["Without the coupling, neither edge is a threefold level that lies clear of the other bands, so no split-off energy is given.", "Spins at the valence edge: the band's two branches lie within 1 meV of each other. Near H they have no splitting that is linear in k, or one with a coefficient under 0.05 eV Å. The fit gives about 0.014, which is too small to be resolved here.", "Spins at the conduction edge: the band's two branches lie 59 meV apart. The edge lies 0.063 Å⁻¹ from H, where time reversal makes them meet, and 14 meV lower than the band there. Near H they part by 2αk, with a linear coefficient α of 0.50 eV Å in every direction. The spins point towards the point or away from it, in a radial pattern. Their component along any one axis makes up at most 33% of their squared length, with each direction of k weighted by its splitting squared. Rashba's pattern makes up 0% of the spins' squared length, with the same weights.", "The remaining notes are on the crystal's structure and ground state.", "Learned potentials relaxed some other structures of this formula and put them higher, and DFT didn't calculate them, so one may still be lower."]}, "run_times": {"this_property": ["r²SCAN+SOC single point with band energies (14 atoms, 32 k-points, with a search for the band edges over many further k-points): 30 s on 16 vCPUs (Intel Xeon)."]}}